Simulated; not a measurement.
{"formula": "Ba3In2(PO4)4", "space_group": "P2_1/c", "property": "relaxed structure and formation energy", "method": {"name": "r²SCAN", "program": "dft", "known_error": "On oxides and halides in our tests, it missed measured formation enthalpies by 0.07 eV per atom and volumes by 1% on average. Its competing phases and elements may have used any of our builds. Put on one zero, their energies agreed within 0.13 meV per atom in nine of ten, but about one magnetic run in fifty ended in another state."}, "notes": ["The hull is built from a list of measured and predicted phases of these elements, in the same method. Most of those were relaxed by a learned potential and then loosely by DFT, which in a few left the potential's cell as it was.", "A label such as Ba1 counts that element's sites, in the structure's order.", "The formation energy is relative to bcc Ba, tetragonal In, black P (measured enthalpies usually start from red P or else from white P, which lies higher) and O₂ molecules.", "Our list of phases has no other structure of this formula, so none was compared.", "The gap in r²SCAN is typically 20 to 30% too narrow, by our tests."], "structure": {"cell": {"a": 8.781, "b": 9.673, "c": 9.177, "beta": 114.71}, "sites": [["Ba", "2a", 0, 0, 0], ["Ba", "4e", 0.2705, 0.1823, 0.4373], ["In", "4e", 0.2593, 0.6292, 0.2601], ["P", "4e", 0.0432, 0.6308, 0.8623], ["P", "4e", 0.4157, 0.5855, 0.679], ["O", "4e", 0.0356, -0.0085, 0.7193], ["O", "4e", 0.0849, 0.7039, 0.733], ["O", "4e", 0.081, 0.221, 0.6046], ["O", "4e", 0.2019, 0.5918, 0.0118], ["O", "4e", 0.2942, 0.623, 0.5063], ["O", "4e", 0.341, 0.0366, 0.232], ["O", "4e", 0.4068, 0.0554, 0.8098], ["O", "4e", 0.4396, 0.7131, 0.7908]], "relaxed_in": "r²SCAN", "before_relaxation": {"source": "a calculated one from the Materials Project", "space_group": "P2_1/c", "cell": {"a": 9.075, "b": 9.802, "c": 9.302, "beta": 115.19}, "sites": [["Ba", "2a", 0, 0, 0], ["Ba", "4e", 0.2724, 0.1765, 0.446], ["In", "4e", 0.258, 0.6269, 0.2585], ["P", "4e", 0.0296, 0.6385, 0.8548], ["P", "4e", 0.4158, 0.5862, 0.6847], ["O", "4e", 0.0581, 0.0072, 0.7384], ["O", "4e", 0.0785, 0.7127, 0.7323], ["O", "4e", 0.0875, 0.2312, 0.6096], ["O", "4e", 0.18, 0.5898, 0.0044], ["O", "4e", 0.3075, 0.6211, 0.5087], ["O", "4e", 0.3352, 0.0319, 0.2344], ["O", "4e", 0.4048, 0.0549, 0.7846], ["O", "4e", 0.4341, 0.7165, 0.7914]]}}, "values": {"formation_energy_eV_per_atom": -2.742, "energy_above_hull_meV_per_atom": 0, "cohesive_energy_eV_per_atom": 5.54, "band_gap_eV": 4.76, "gap_is_direct": true, "least_direct_gap_eV": 4.76, "density_g_per_cm3": 4.79, "volume_Å3_per_atom": 14.16, "magnetic_order": "none", "dimensions_of_bonding": 3, "is_polar": false, "nearest_neighbours_Å": {"P–O": 1.52, "In–O": 2.13, "Ba–O": 2.63}, "neighbours": {"Ba1": "10 O at 2.72 to 2.88 Å", "Ba2": "8 O at 2.63 to 3.23 Å [1 more O at 3.35 Å]", "In": "6 O at 2.13 to 2.18 Å [InO₆ octahedron, angles 81 to 103°]", "P1 and P2": "4 O at 1.52 to 1.56 Å", "O1 and O2": "1 P at 1.55 to 1.56 Å, 1 In at 2.17 to 2.18 Å (P–O–In 129 to 137°) and 2 Ba at 2.72 to 3.05 Å", "O3": "1 P at 1.52 Å and 3 Ba (1 at 2.72, 1 at 2.85 and 1 at 2.95 Å)", "O4, O5 and O8": "1 P at 1.54 to 1.56 Å, 1 In at 2.13 to 2.15 Å (P–O–In 126 to 145°) and 1 Ba at 2.74 to 2.86 Å", "O6": "1 P at 1.53 Å and 2 Ba at 2.63 and 2.88 Å", "O7": "1 P at 1.55 Å, 1 In at 2.14 Å (P–O–In 132°) and 1 Ba at 3.23 Å"}, "shortest_distances_of_other_pairs_Å": {"Ba–P": 3.42, "Ba–In": 3.97}, "lowest_mixture_of_other_formulas": [{"formula": "Ba3(PO4)2", "space_group": "R-3m", "share_of_atoms": 0.52, "formation_energy_eV_per_atom": -3.151, "structure_is_from": "the Materials Project"}, {"formula": "InPO4", "space_group": "Cmcm", "share_of_atoms": 0.48, "formation_energy_eV_per_atom": -2.253, "structure_is_from": "the Materials Project"}], "energy_above_that_mixture_meV_per_atom": -22}, "notes_on_the_results": {"notes": ["DFT reaches this structure both by itself and after a learned potential has taken the relaxation's first steps. No distortion of lower symmetry was looked for, except any that an order of spins or orbitals brings, so the crystal may be unstable against one.", "Through its 10 O, Ba1 shares faces with 2 Ba, edges with 2 Ba, 2 In and 4 P, and corners with 2 In and 2 P. Through its 8 O, Ba2 shares a face with 1 Ba, edges with 1 Ba, 1 In and 2 P, and corners with 2 Ba, 3 In and 4 P. Through its 6 O, In shares edges with 2 Ba, and corners with 4 Ba and 6 P. Through its 4 O, P1 shares edges with 3 Ba, and corners with 2 Ba and 3 In. Through its 4 O, P2 shares an edge with 1 Ba, and corners with 3 Ba and 3 In.", "The relaxed crystal is itself among the listed phases, one from the Materials Project, and the Materials Project or the COD lists a sample in its space group.", "No moments survive from a start with parallel spins.", "The band gap is direct, at Γ."]}, "run_times": {"relaxation_and_ground_state": ["The learned potential PET-MAD, first guess at the structure, which DFT may not use (50 atoms): 21 s on 4 vCPUs (AMD EPYC).", "r²SCAN single point, 3 runs (50 atoms): from 17 s (16 k-points, spin-polarised) to 28 s (60 k-points) on 16 vCPUs (AMD EPYC), summing to 66 s.", "r²SCAN relaxation, 2 runs (50 atoms): 23 s (8 k-points, 7 steps) and 24 s (16 k-points, 5 steps) on 16 vCPUs (AMD EPYC).", "r²SCAN single point with band energies, 2 runs (50 atoms, 16 k-points): 13 s (bands at 5 k-points) and 43 s (bands at 59 k-points) on 16 vCPUs (AMD EPYC).", "Together these used 46 vCPU-minutes."]}}